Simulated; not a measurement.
{"formula": "Zr3N4", "space_group": "I-43d", "property": "an insulator's band gap by Slater's half-occupation idea, a semilocal stand-in for GW", "method": {"name": "the DFT-1/2 method, starting from the crystal as relaxed in r²SCAN", "program": "VASP 6.6.1; Quantum ESPRESSO 7.5 for the free atoms' tabulated potentials", "run_in": "PBEsol-1/2", "in_general": "Ferreira, Marques and Teles's method (2008) adds to PBEsol the change in an atom's potential on losing half an electron, cut off to give the widest gap. It is self-consistent, without spin–orbit coupling. Against Tran and Blaha's measured gaps (2017), ours average 0.3 eV too wide for 32 semiconductors (at worst 1.0), and too narrow for five wide-gap oxides (0.5), seven wide-gap halides (1.0), and copper(I) oxide and halides (0.9). Quantum ESPRESSO's atomic code gives that change in the potential, and VASP the levels. Our own scripts trim the change, add it to the PAW data, choose the shells and radii, and find the band edges.", "caveats": ["Its base functional and its rule for d shells were kept here partly because the alternatives overshot measured gaps further, and this crystal may have been among those compared."]}, "structure": {"cell": {"a": 6.776}, "sites": [["Zr", "12a", 0.375, 0, 0.25], ["N", "16c", 0.0647, 0.0647, 0.0647]], "relaxed_in": "r²SCAN", "starting_structure": "a measured one from the Crystallography Open Database"}, "values": {"band_gap_in_PBEsol-1/2_in_eV": 2.28, "excess_of_the_least_direct_gap_over_the_band_gap_in_PBEsol-1/2_in_eV": 0}, "notes_on_the_results": {"notes": ["Band gap in PBEsol-1/2, by VASP, on the structure that r²SCAN gave: 2.28 eV, direct, at Γ.", "In plain PBEsol, the valence top's projection on the atoms' orbitals is 95% N p. Half an electron was taken from N 2p.", "The radius was scanned on a coarser k-mesh, where plain PBEsol gives a gap of 0.61 eV. With N 2p's potential cut off at 1.33, 1.55 and 1.82 Å, the gap is 2.15, 2.28 and 1.98 eV, so 1.50 Å was taken, at the peak of a curve through those.", "With the correction, the projection is 95% N p at the valence top, and 89% Zr d at the conduction bottom.", "Band gap in r²SCAN itself, by our DFT code in the ground state: 1.01 eV, direct, at Γ."]}, "run_times": {"this_calculation": ["VASP, PBEsol-1/2 ground state and band-edge search, with the coarser runs that choose the correction (14 atoms, 4×4×4 k-mesh): 2.5 min on 16 vCPUs (AMD EPYC)."]}}